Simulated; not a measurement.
{"formula": "C4H11NO2", "space_group": "P2_1/c", "property": "band gap", "method": {"name": "HSE06, without phonons or spin–orbit coupling, but for the values that name the coupling", "program": "dft", "known_error": "In our tests on crystals of molecules or rare-gas atoms, HSE06's gap was 2 to 4.6 eV narrower than our G₀W₀'s and 3.8 narrower than one measured band gap, though 0.3 above one edge of absorption."}, "structure": {"cell": {"a": 5.919, "b": 10.5, "c": 10.301, "beta": 123.67}, "sites": [["C", "4e", 0.0326, 0.1416, 0.3712], ["C", "4e", 0.0848, 0.1495, 0.2418], ["C", "4e", 0.1692, 0.6076, 0.4119], ["C", "4e", 0.3296, 0.0683, 0.2811], ["H", "4e", -0.0145, 0.0428, 0.3833], ["H", "4e", -0.0024, 0.1597, 0.7065], ["H", "4e", 0.1448, 0.7009, 0.1627], ["H", "4e", 0.1415, 0.6186, 0.5078], ["H", "4e", 0.2142, 0.5077, 0.4066], ["H", "4e", 0.2117, 0.2013, 0.5918], ["H", "4e", 0.317, 0.191, 0.8295], ["H", "4e", 0.3431, 0.6649, 0.4362], ["H", "4e", 0.3615, 0.079, 0.1861], ["H", "4e", 0.4602, 0.6017, 0.875], ["H", "4e", 0.511, 0.1046, 0.3886], ["O", "4e", 0.263, 0.1871, 0.5127], ["O", "4e", 0.2838, 0.5606, 0.7997], ["N", "4e", 0.1508, 0.2187, 0.725]], "relaxed_in": "r²SCAN+rVV10", "starting_structure": "a measured one from the Crystallography Open Database"}, "values": {"band_gap_eV": 6.89, "gap_type": "direct", "valence_top_at": "Γ", "conduction_bottom_at": "Γ", "least_direct_gap_eV": 6.89, "band_gap_with_spin_orbit_eV": 6.89}, "ground_state": {"method": "r²SCAN+rVV10", "program": "dft", "energy_above_hull_meV_per_atom": 115, "band_gap_eV": 5.73, "magnetic_order": "none"}, "notes_on_the_results": {"notes": ["Spin–orbit coupling doesn't change the gap in r²SCAN on this structure, and so is taken not to change HSE06's.", "The remaining notes are on the crystal's structure and ground state.", "Its volume ends 7% smaller than in the measured structure from which it began. The calculation leaves out thermal and zero-point expansion."]}, "run_times": {"this_property": ["HSE06 single point with band energies (72 atoms, 12 k-points, bands at 6 k-points): 23 s on 16 vCPUs (AMD EPYC).", "r²SCAN single point, 2 runs (72 atoms): 7 s (24 k-points) and 16 s (84 k-points) on 16 vCPUs (AMD EPYC).", "r²SCAN single point with band energies, 2 runs (72 atoms, 24 k-points): 10 s (bands at 5 k-points) and 23 s (bands at 74 k-points) on 16 vCPUs (AMD EPYC).", "r²SCAN+SOC single point with band energies (72 atoms, 24 k-points, with a search for the band edges over many further k-points): 27 s on 16 vCPUs (AMD EPYC).", "Together these used 28 vCPU-minutes.", "Of these, the runs added for a study of the band edges with spin–orbit coupling (methods run: r²SCAN, r²SCAN+SOC) used 22 vCPU-minutes.", "A calculation may also rest on runs that weren't added for it."]}}